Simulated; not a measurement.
{"formula": "Sr3Mg5Zn6", "space_group": "Immm", "property": "plasma frequency and Fermi velocity", "method": {"name": "r²SCAN", "program": "The DFT code and BoltzTraP2 26.3.1", "known_error": "In our tests on 28 metals, its plasma frequencies missed the measured ones by 13% in the median and were mostly too high, most of all in the magnets Fe and FeSn, at 1.7 and 2.6 times the measured."}, "notes": ["BoltzTraP2 interpolated the bands from 2106 irreducible k-points. The sums over the Fermi surface are at 300 K, without spin–orbit coupling. The plasma frequency is Drude's, unscreened. All electrons are taken to have one mean free path λ, which isn't calculated. Correlations that make electrons heavier are left out."], "values": {"plasma_frequency_eV": 3.97, "rms_fermi_velocity_1e5_m_per_s": 5.81, "resistivity_times_mean_free_path_1e-16_ohm_m2": 19.6, "lowest_plasma_frequency_eV": 3.38, "highest_plasma_frequency_eV": 4.66, "resistivity_times_mean_free_path_along_best_axis_1e-16_ohm_m2": 15.7, "resistivity_times_mean_free_path_along_worst_axis_1e-16_ohm_m2": 26.1}, "structure": {"cell": {"a": 4.485, "b": 10.862, "c": 13.641}, "sites": [["Sr", "2a", 0, 0, 0], ["Sr", "4i", 0, 0, 0.3135], ["Mg", "2d", 0.5, 0, 0.5], ["Mg", "8l", 0, 0.327, 0.3173], ["Zn", "4h", 0, 0.2079, 0.5], ["Zn", "8l", 0, 0.2836, 0.1015]], "relaxed_in": "r²SCAN", "starting_structure": "a calculated one from the Alexandria database"}, "ground_state": {"method": "r²SCAN", "program": "dft", "energy_above_hull_meV_per_atom": 25, "magnetic_order": "none"}, "notes_on_the_results": {"notes": ["The plasma frequency is 4.66 eV along a, 3.78 along b and 3.38 along c, with a root mean square of 3.97. On their own k-mesh, these sums have 0.42 states per eV and atom at the Fermi level.", "The resistivity times λ is 15.7 × 10⁻¹⁶ Ω m² along a, 19.7 along b and 26.1 along c, with a harmonic mean of 19.6."]}, "run_times": {"this_property": ["r²SCAN single point with band energies, 9 runs (14 atoms, 135 k-points): from 10 s (bands at 54 k-points) to 97 s (bands at 2,106 k-points) on 16 vCPUs (AMD EPYC), summing to 5.6 min.", "BoltzTraP2, band interpolation and Boltzmann transport, 5 runs (14 atoms, 9 bands): from 4 s (54 irreducible k-points) to 31 s (2,106 irreducible k-points) on 4 vCPUs (AMD EPYC), summing to 56 s.", "Together these used 93 vCPU-minutes."]}}